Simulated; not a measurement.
{"formula": "YScAl", "space_group": "Cmcm", "property": "relaxed structure and formation energy", "method": {"name": "r²SCAN", "program": "dft", "known_error": "On alloys and other crystals with few anions or none in our tests, it missed measured formation enthalpies by 0.05 eV per atom and volumes by 1.5% on average. Its competing phases and elements may have used any of our builds. Put on one zero, their energies agreed within 0.13 meV per atom in nine of ten, but about one magnetic run in fifty ended in another state."}, "notes": ["A learned potential took the relaxation's first steps, and DFT finished it. No distortion of lower symmetry was looked for, except any that an order of spins or orbitals brings, so the crystal may be unstable against one.", "The hull is built from a list of measured and predicted phases of these elements, in the same method. Most of those were relaxed by a learned potential and then loosely by DFT, which in a few left the potential's cell as it was.", "In our tests the cohesive energies of 22 transition metals missed by 0.4 eV per atom on average, and a compound carries its elements' errors in proportion.", "The states at the Fermi level are averaged over about 0.1 eV.", "The formation energy is relative to hcp Y (ferromagnetic in r²SCAN, unlike the real metal; the moments lower that metal by about 40 meV per Y atom), hcp Sc (ferromagnetic in r²SCAN, unlike the real metal; the moments lower that metal by about 40 meV per Sc atom) and fcc Al.", "Our list of phases has no other structure of this formula, so none was compared."], "values": {"formation_energy_eV_per_atom": -0.318, "energy_above_hull_meV_per_atom": 37, "cohesive_energy_eV_per_atom": 4.23, "band_gap_eV": 0.0, "states_at_fermi_level_per_eV_per_atom": 0.81, "unenhanced_sommerfeld_coefficient_mJ_per_K2_per_mol_of_atoms": 1.92, "density_g_per_cm3": 3.7, "volume_Å3_per_atom": 24.04, "magnetic_order": "none", "dimensions_of_bonding": 3, "is_polar": false, "nearest_neighbours_Å": {"Sc–Al": 2.89, "Y–Al": 3.13}, "neighbours": {"Y": "6 Al (4 at 3.13 and 2 at 3.19 Å), 4 Sc (2 at 3.47 and 2 at 3.53 Å) and 4 Y (2 at 3.52 and 2 at 3.61 Å)", "Sc": "2 Al at 2.89 Å, 6 Sc (4 at 3.16 and 2 at 3.61 Å) and 4 Y (2 at 3.47 and 2 at 3.53 Å)", "Al": "2 Sc at 2.89 Å and 6 Y (4 at 3.13 and 2 at 3.19 Å)"}, "shortest_distances_of_other_pairs_Å": {"Al–Al": 3.61}, "lowest_mixture_of_other_formulas": [{"formula": "Sc2Al", "space_group": "P6_3/mmc", "share_of_atoms": 0.5, "formation_energy_eV_per_atom": -0.376, "structure_is_from": "the Materials Project"}, {"formula": "Y2Al", "space_group": "Pnma", "share_of_atoms": 0.5, "formation_energy_eV_per_atom": -0.336, "structure_is_from": "the Materials Project"}], "energy_above_that_mixture_meV_per_atom": 37}, "structure": {"cell": {"a": 3.611, "b": 15.697, "c": 5.09}, "sites": [["Y", "4c", 0, 0.0774, 0.25], ["Sc", "4c", 0, 0.7665, 0.25], ["Al", "4c", 0, 0.41, 0.25]], "relaxed_in": "r²SCAN", "before_relaxation": {"source": "a calculated one from the Alexandria database", "space_group": "Cmcm", "cell": {"a": 3.588, "b": 15.73, "c": 5.096}, "sites": [["Y", "4c", 0, 0.079, 0.25], ["Sc", "4c", 0, 0.768, 0.25], ["Al", "4c", 0, 0.4128, 0.25]]}}, "notes_on_the_results": {"notes": ["The relaxed crystal is itself among the listed phases, one from Alexandria.", "No lower state came from starting with parallel or opposed spins."]}, "run_times": {"relaxation_and_ground_state": ["The learned potential PET-MAD, first guess at the structure, which DFT may not use (6 atoms): 11 s on 4 vCPUs (Intel Xeon).", "r²SCAN single point, 11 runs (6 atoms): from 6 s (336 k-points, light settings) to 21 s (336 k-points, spin-polarised, light settings) on 4 vCPUs (AMD EPYC), summing to 2.2 min.", "r²SCAN single point, 6 runs (12 atoms, spin-polarised, light settings): from 10 s (168 k-points) to 29 s (192 k-points) on 16 vCPUs (AMD EPYC), summing to 98 s.", "r²SCAN relaxation (6 atoms, 288 k-points, 6 steps): 13 s on 4 vCPUs (AMD EPYC).", "r²SCAN single point with band energies (6 atoms, 336 k-points, bands at 284 k-points): 5 s on 16 vCPUs (AMD EPYC).", "Together these used 38 vCPU-minutes."]}}